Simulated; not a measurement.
{"series": "Knocking Ru, kicked with one shared ligand, off Ru, along the normal", "what_changes": "the face and its ending, and with them the slab", "about": "These values are gathered from the members' own records, and the series may have further members that aren't given here. A pair of members is compared in the methods that have both. The methods disagree on it if two put it in opposite orders, each by more than any stated margin, and it's otherwise too close to tell if one is within that margin. Signs are counted likewise. A percentage is null where the mean size is within the margin. Agreement between methods doesn't show that they're right.", "quantities": [{"quantity": "the least kick that takes it off, in eV", "methods_and_checks": ["Molecular dynamics in r²SCAN in VASP, on few k-points, with each threshold found to within 3%. Where surfaces are compared, each has one site, chosen for its few bonds to the host, and beside a foreign atom if any is. It needn't be the easiest site. A group's atoms all get the same velocity, and the threshold for a recoil of just one of them could be quite different. A sample was searched again in other functionals. Three thresholds in r²SCAN were checked against electron-beam damage. A threshold's largest part is the energy to free an atom, which was checked by 24 elements' cohesive energies, without zero-point or spin–orbit terms. In r²SCAN those are a mean of 0.36 eV (6%) off, and the differences between elements 0.51 eV (25%), of which 94% have the right sign. The three thresholds meet the marks that were set beforehand, but those differences miss theirs, of 20%, so a comparison between elemental solids is rough."], "members": [{"member": "Ru(0001), with a full layer of H in fcc hollows: RuH from atom 48, with 13 bonds to H and Ru", "note": "Ru leaves. It probably has to squeeze past another atom.", "r²SCAN": 8.41}, {"member": "Ru(0001), with a quarter layer of O in hcp hollows (2×2): RuO from atom 48, with 12 bonds to Ru", "note": "Ru leaves.", "r²SCAN": 10.7}]}, {"quantity": "the frozen removal energy, in eV", "methods_and_checks": ["In VASP, on few k-points. The energy to take the kicked atoms far away with every atom frozen, theirs and the slab's, as single points on the r²SCAN structure. The slab and the free atoms are each neutral, and each the lowest that a few starting spins led to. The other methods start from r²SCAN's electronic states, and only rVV10 has long-range dispersion. Nothing relaxes, so it's more than a desorption energy. It can't be measured."], "members": [{"member": "Ru(0001), with a full layer of H in fcc hollows: RuH from atom 48, with 13 bonds to H and Ru", "r²SCAN": 8.63, "r²SCAN+rVV10": 9.09, "PBEsol": 10.28, "RPBE": 7.74}, {"member": "Ru(0001), with a quarter layer of O in hcp hollows (2×2): RuO from atom 48, with 12 bonds to Ru", "r²SCAN": 10.13, "r²SCAN+rVV10": 10.64, "PBEsol": 11.46, "RPBE": 8.72}], "agreement": {"margin": 0.1, "all methods": {"on_each_member's_sign": {"agree": 2, "disagree": 0}, "on_each_pair's_order": {"agree": 1, "disagree": 0}}, "r²SCAN+rVV10 against r²SCAN": {"on_each_member's_sign": {"agree": 2, "disagree": 0}, "on_each_pair's_order": {"agree": 1, "disagree": 0}, "mean_difference": 0.485, "mean_absolute_difference_as_percent_of_the_mean_size": 5.2, "mean_absolute_difference_in_changes_between_members_as_percent_of_their_mean_size": 3.3}, "PBEsol against r²SCAN": {"on_each_member's_sign": {"agree": 2, "disagree": 0}, "on_each_pair's_order": {"agree": 1, "disagree": 0}, "mean_difference": 1.49, "mean_absolute_difference_as_percent_of_the_mean_size": 15.9, "mean_absolute_difference_in_changes_between_members_as_percent_of_their_mean_size": 21.3}, "RPBE against r²SCAN": {"on_each_member's_sign": {"agree": 2, "disagree": 0}, "on_each_pair's_order": {"agree": 1, "disagree": 0}, "mean_difference": -1.15, "mean_absolute_difference_as_percent_of_the_mean_size": 12.3, "mean_absolute_difference_in_changes_between_members_as_percent_of_their_mean_size": 34.7}}}]}